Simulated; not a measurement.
{"formula": "IrCdTlH6", "space_group": "P312", "property": "electric field gradients and quadrupole couplings", "method": {"name": "r²SCAN", "program": "dft", "known_error": "These runs use's own PAW data, which differ from the ground state's."}, "notes": ["The gradients are for atoms at rest. Vzz is the tensor's principal value of largest size. A coupling is the size of eQVzz/h, for the isotope's tabulated quadrupole moment Q (Stone, IAEA, INDC(NDS)-0833, 2021).", "Spin–orbit coupling is left out, which can move the gradients at and beside Ir and Tl. In our tests it moved some heavy elements' by next to nothing, and Bi's in Bi₂Se₃ by over half.", "We haven't compared a gradient at Tl with measurement, so the known error doesn't cover it.", "Our tests had no ²H.", "The remaining notes are on the crystal's structure and ground state.", "The gap in r²SCAN is typically 20 to 30% too narrow, by our tests.", "With spin–orbit coupling a gap in r²SCAN is usually too narrow, so it needn't be nearer the real one than the gap without."], "structure": {"cell": {"a": 4.872, "c": 5.714}, "sites": [["Ir", "1a", 0, 0, 0], ["Cd", "1c", "1/3", "2/3", 0], ["Tl", "1f", "2/3", "1/3", 0.5], ["H", "6l", 0.2785, 0.0277, 0.8167]], "relaxed_in": "r²SCAN", "starting_structure": "a calculated one from the Alexandria database"}, "values": {"sites": {"Ir": {"Vzz_1e21_V_per_m2": -2.02, "asymmetry": 0.0, "Vzz_axis": "along c", "isotope": "191Ir", "quadrupole_coupling_size_MHz": 40.0, "highest_NQR_line_MHz": 20.0}, "Cd": {"Vzz_1e21_V_per_m2": 22.1, "asymmetry": 0.0}, "Tl": {"Vzz_1e21_V_per_m2": -9.28, "asymmetry": 0.0}, "H": {"Vzz_1e21_V_per_m2": 1.24, "asymmetry": 0.18, "isotope": "2H", "quadrupole_coupling_size_MHz": 0.086, "highest_NQR_line_MHz": 0.068}}}, "ground_state": {"method": "r²SCAN", "program": "dft", "energy_above_hull_meV_per_atom": 0, "magnetic_order": "none"}, "notes_on_the_results": {"notes": ["By Löwdin's projections in the DFT code, Ir's d orbitals hold 8.12 electrons, and dxy + dx²−y² − (dxz + dyz)/2 − dz² is +0.07, with z along the axis of Vzz. These counts move charge from anions to cations, so they compare only between sites with like neighbours, and to about 0.03 electron. A positive imbalance makes Vzz more positive, but uneven p orbitals, which aren't counted, often outweigh it.", "The gradient at Ir is less sure than the known error says."]}, "run_times": {"this_property": ["r²SCAN single point with electric field gradients (9 atoms, 448 k-points): 14 s on 4 vCPUs (Intel Xeon).", "r²SCAN single point (9 atoms, 448 k-points): 7 s on 4 vCPUs (AMD EPYC).", "Together these used 84 vCPU-seconds."]}}